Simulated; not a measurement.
{"formula": "Rb2ZnI4", "space_group": "P2_1/m", "property": "electronic permittivity and Born charges", "method": {"name": "HSE06 perturbation theory, with the ions held, on the structure from r²SCAN+rVV10", "program": "dft", "known_error": "In our tests of HSE06 on 19 crystals without moments, the electronic permittivity was typically 2% from the measured one, and at worst 35% too low."}, "notes": ["Those differ slightly, which adds to the error of any difference between the runs, and can by itself fail a check.", "The indices and the reflectance, at normal incidence, hold well below the gap and above the vibrations, and the polarisability is by Clausius and Mossotti's relation. A single permittivity is a mean over directions, and the single index and the reflectance follow from the mean electronic permittivity. The principal indices are listed lowest first, and the birefringence is their spread.", "Tensors have x along a and y in the plane of a and b, and a Born tensor is that of the atom at its site's listed position, with a row for each direction of the field. An element's sites are numbered in the structure's order.", "The structure's stability wasn't tested in HSE06.", "The values leave out spin–orbit coupling.", "The remaining notes are on the crystal's structure and ground state.", "The gap of a halide in r²SCAN+rVV10 is typically 25 to 35% too narrow, by our tests.", "With spin–orbit coupling a gap in r²SCAN+rVV10 is usually too narrow, so it needn't be nearer the real one than the gap without."], "caution": "Some of these results are doubtful; see the notes after them.", "structure": {"cell": {"a": 7.567, "b": 8.058, "c": 10.287, "beta": 109.81}, "sites": [["Rb", "2e", 0.1942, 0.25, 0.0376], ["Rb", "2e", 0.2967, 0.25, 0.5869], ["Zn", "2e", 0.8037, 0.25, 0.2163], ["I", "2e", 0.5798, 0.25, 0.3596], ["I", "2e", 0.6308, 0.25, 0.9472], ["I", "4f", 0.0256, 0.5066, 0.2799]], "relaxed_in": "r²SCAN+rVV10", "starting_structure": "a calculated one from the Materials Project"}, "values": {"electronic_permittivity": 3.19, "refractive_index": 1.79, "principal_refractive_indices": [1.776, 1.785, 1.798], "birefringence": 0.022, "reflectance_below_the_gap": 0.08, "electronic_polarisability_Å3_per_formula_unit": 29.7, "electronic_permittivity_tensor": [[3.16, 0, -0.01], [0, 3.23, 0], [-0.01, 0, 3.18]], "born_charges_e": [{"site": "Rb1", "mean": 1.21, "tensor": [[1.3, 0, -0.06], [0, 1.17, 0], [-0.02, 0, 1.16]]}, {"site": "Rb2", "mean": 1.33, "tensor": [[1.25, 0, 0.01], [0, 1.27, 0], [-0.03, 0, 1.47]]}, {"site": "Zn", "mean": 1.81, "tensor": [[1.8, 0, -0.09], [0, 1.82, 0], [-0.06, 0, 1.82]]}, {"site": "I1", "mean": -1.11, "tensor": [[-1.44, 0, 0.44], [0, -0.81, 0], [0.41, 0, -1.07]]}, {"site": "I2", "mean": -1.11, "tensor": [[-0.93, 0, -0.19], [0, -0.79, 0], [-0.21, 0, -1.62]]}, {"site": "I3", "mean": -1.07, "tensor": [[-0.99, -0.18, -0.05], [-0.27, -1.33, -0.11], [-0.05, -0.07, -0.88]]}]}, "ground_state": {"method": "r²SCAN+rVV10", "program": "dft", "energy_above_hull_meV_per_atom": 0, "magnetic_order": "none"}, "notes_on_the_results": {"notes": ["The field's k-mesh was a little too coarse. So HSE06's response is corrected by two thirds of the change that r²SCAN shows from that mesh to a converged one, since HSE06's electronic permittivity changed by about that share in our tests. Uncorrected, the mean electronic permittivity is 3.16."]}, "run_times": {"this_property": ["HSE06 single point (14 atoms, 6 k-points): 16 s on 16 vCPUs (AMD EPYC).", "HSE06 DFPT permittivity and Born charges with their ground state (14 atoms, 6 k-points): 9.9 min on 32 vCPUs (Intel Xeon).", "r²SCAN DFPT permittivity and Born charges with their ground state (14 atoms, 6 k-points): 67 s on 16 vCPUs (AMD EPYC).", "r²SCAN DFPT permittivity and Born charges with their ground state (14 atoms, 3×3×3 k-mesh, further k-points of its own for the field's response): 69 s on 16 vCPUs (AMD EPYC).", "Together these used 5.9 vCPU-hours."]}}